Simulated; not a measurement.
{"formula": "MnGeO", "space_group": "P1", "property": "lattice thermal conductivity", "of": {"temperature_K": 300}, "method": {"name": "harmonic phonons by finite displacements in r²SCAN", "program": "Our DFT code for the forces and phonopy 4.13 for the interpolation, with our own scripts for the force constants and sums", "known_error": "In our tests of r²SCAN, 11 of 136 crystals with a measured structure had an imaginary mode, and in 7 crystals whose lowest mode was at 20i to 73i cm⁻¹, VASP's lay within 9 cm⁻¹ of it."}, "notes": ["The electrons are smeared by 0.15 eV, which weakens any anomaly that comes from the Fermi surface.", "The k-points can move a metal's low modes far: in our tests a denser mesh raised one by half in one metal, and made a large imaginary one real in another.", "Wavevectors q are in the reciprocal axes of the conventional cell.", "The remaining notes are on the crystal's structure and ground state.", "Without a U, r²SCAN can turn an insulating oxide or halide with moments into a metal.", "r²SCAN can give a metal moments that are too large, or that the real one lacks, and can choose the wrong order.", "r²SCAN's large moments on Mn made several metals' volumes over 5% too large in our tests."], "caution": "Some of these results are doubtful; see the notes after them.", "structure": {"cell": {"a": 2.909, "b": 5.339, "c": 6.377, "alpha": 111.16, "beta": 91.13, "gamma": 104.53}, "sites": [["Mn", "1a", 0, 0, 0], ["Mn", "1a", 0.2824, 0.5795, 0.2205], ["Ge", "1a", 0.2257, 0.4785, 0.6322], ["Ge", "1a", 0.9628, 0.9368, 0.5538], ["O", "1a", 0.3478, 0.6971, 0.9466], ["O", "1a", 0.6434, 0.2934, 0.1195]], "relaxed_in": "r²SCAN", "starting_structure": "a calculated one from the Alexandria database"}, "values": {"conductivity_W_per_m_K": null}, "ground_state": {"method": "r²SCAN", "program": "our DFT code", "energy_above_hull_meV_per_atom": 285, "magnetic_order": "antiferromagnetic"}, "notes_on_the_results": {"notes": ["No conductivity was calculated, since the Boltzmann equation needs every phonon to be real.", "There are imaginary modes at 4 of the 12 wavevectors that were calculated. The lowest calculated mode is 42i cm⁻¹ at q = (1/2, 0, 1/2). It has 86% of its kinetic energy on Ge and 12% on Mn. Ge moves furthest. So in r²SCAN the crystal would distort at 0 K, but that functional can invent such a mode in a magnetic metal. In our test it gave a stable ferromagnet (hcp Co) a mode of about 250i cm⁻¹ in two codes, where PBEsol has a real one at 266 cm⁻¹.", "The remaining notes are on the crystal's structure and ground state.", "The crystal's relaxation began in space group Cm with 6 atoms in the primitive cell, and didn't keep that symmetry."]}, "run_times": {"this_property": ["Our DFT code, r²SCAN single point, 308 runs (spin-polarised): from 20 s (12 atoms, 640 k-points) to 12 min (24 atoms, 700 k-points) on 16 vCPUs, summing to 16 h.", "phonopy, phonon spectrum and thermal properties from given force constants (6 atoms): 2 s on 4 vCPUs (AMD EPYC).", "phonopy, phonon density of states from given force constants (6 atoms): 2 s on 4 vCPUs (AMD EPYC).", "Together these used 258 vCPU-hours."]}}